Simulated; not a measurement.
{"formula": "Zr10Si3Sb3", "space_group": "P-62m", "property": "optical response and colour of a metal", "method": {"name": "r²SCAN", "program": "dft", "known_error": "In our tests on 21 metals, its reflectance near 633 nm missed the measured one by 4 percentage points in the median, but by 19 to 28 in copper, TiN and AuAl₂, and in an earlier test by 38 in VN."}, "notes": ["The spectrum is that of independent particles, without local fields or spin–orbit coupling. The free electrons' damping isn't calculated, but taken as 0.1 eV. The transitions between bands are smeared by 0.1 eV, and their lifetimes, which would smooth peaks and dips, are left out.", "A reflectance is a flat surface's at normal incidence, and the colour is that of its mirror reflection in daylight. They and ε are means over polarisations. The film is free-standing and has that mean ε, and the sunlight is AM1.5G. The sphere is far smaller than the wavelength, and a value for a range is a mean over photon energy.", "The lowest plasmon is taken as the first energy at which ε₁ rises through zero with an ε₂ under 2, or under 5 if that zero is sharp. The strongest peak of energy loss can lie far higher. Over 8 eV ε₁ often grazes zero, so the plasmon can be many eV wide, and another zero could have counted. Its energy hasn't been tested against measurement."], "structure": {"cell": {"a": 8.252, "c": 5.665}, "sites": [["Zr", "3f", 0.2562, 0, 0], ["Zr", "3g", 0.7523, 0, 0.5], ["Zr", "4h", "1/3", "2/3", 0.2411], ["Si", "3f", 0.6171, 0, 0], ["Sb", "3g", 0.3944, 0, 0.5]], "relaxed_in": "r²SCAN", "starting_structure": "a calculated one, made by putting other elements into a structure from the Materials Project or the Crystallography Open Database and relaxing it with the learned potential PET-OMat"}, "values": {"unscreened_plasma_energy_of_free_electrons_eV": 2.61, "least_unscreened_plasma_energy_over_polarisations_eV": 1.66, "polarisation_of_plasmon_and_onset": "along c", "lowest_plasmon_eV": 17.37, "interband_onset_eV": null, "reflectance_percent": {"450 nm": 49, "550 nm": 48, "633 nm": 51, "650 nm": 52}, "permittivity_at_633_nm": {"ε1": 1.0, "ε2": 18}, "interband_ε2": {"0.5 eV": 57, "0.75 eV": 41, "1 eV": 28, "1.25 eV": 25, "1.5 eV": 26, "2 eV": 18, "3 eV": 12, "5 eV": 11}, "colour_CIELAB": {"L*": 75, "a*": 1, "b*": 0, "C*": 1}, "sunlight_absorbed_by_an_opaque_piece_percent": 46, "daylight_through_a_10_nm_film_percent": 26, "width_of_hyperbolic_range_eV": 0.0, "absorption_of_a_small_sphere_in_water_um2_per_um3": {"400 to 700 nm": 15, "700 to 1350 nm": 5.0}, "mean_interband_ε2_from_800_to_2500_nm": 33}, "ground_state": {"method": "r²SCAN", "program": "dft", "energy_above_hull_meV_per_atom": 83, "magnetic_order": "none"}, "notes_on_the_results": {"notes": ["The free electrons' plasma energy is 2.61 eV (1.7 across c and 3.9 along c). The plasmon is given for light polarised along c, where the crystal conducts best. That polarisation's ε₁ first rises through zero at 1.29 eV, but with an ε₂ of 22 that is too damped to count as a plasmon. The lowest zero that is sharp, or has little loss, is the plasmon at 17.37 eV.", "For light polarised along c, the ε₂ of the transitions between bands is already over 1 at 0.3 eV, the lowest energy that is looked at, so no onset is given. A clear window, in which it stays under 1 just above the plasmon, is looked for only where the plasmon lies under 5 eV.", "At 633 nm, depending on the polarisation, it reflects 48% across c and 56% along c, a contrast of 7 points by the unrounded values.", "The absorption of a small sphere of it in water has no strong, clear peak between 0.5 and 5 eV, but rises to 38 μm² per μm³ by 5 eV. The sphere's plasmon needs ε₁ near −3.5 and a small ε₂.", "From 0.37 eV to 1.29 eV, ε₁ is negative for one polarisation and positive for another, and that is the widest of several such stretches. But to count as hyperbolic it has to be larger in size than ε₂ in both, and no such range is 0.05 eV wide. Within that stretch it comes nearest at 1.03 eV, where ε is 8.8 + 30i across c and −6.7 + 23i along c."]}, "run_times": {"this_property": ["r²SCAN single point with independent-particle optics (16 atoms, 216 k-points, 235 bands, k·p interpolation between the k-points): 4.9 min on 4 vCPUs (Intel Xeon)."]}}